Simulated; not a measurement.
{"formula": "La6Co2Pd", "space_group": "P-31m", "property": "one free layer's structure and bands, and the energy to peel it off the crystal", "method": {"name": "r²SCAN+rVV10", "program": "dft", "known_error": "In our tests its exfoliation energies lay within the wide scatter of measurements for three crystals and 35% under the one measurement for a fourth, and of gapless layers only graphene has been compared, whose work function it put 0.3 eV too low."}, "notes": ["Energies are for each Å² that the layer has in the crystal.", "The layer's values leave out spin–orbit coupling.", "The layer was relaxed with about 14 Å of vacuum between its images, keeping its symmetry, and wasn't tested for distortions or unstable vibrations. Its cell is converged to about 0.3% by its stress, with any steps made between relaxations in fixed cells.", "The space group and the ground state are the bulk crystal's, as are the sizes of the errors in the later notes, though their warnings about the method hold for the layer too.", "The remaining notes are on the crystal's structure and ground state.", "r²SCAN puts the magnetic metals Cr, Fe and Co too low in energy beside many of their compounds, so one that has been made can seem unstable, most of all where that element is among its competing phases."], "caution": "Some of these results are doubtful; see the notes after them.", "structure": {"free_layer": {"layer_group_in_its_standard_setting": "p-31m", "cell": {"a": 7.215, "b": 7.215, "gamma": 120.0}, "columns": ["element", "x", "y", "height_Å"], "atoms": [["La", 0.0, 0.3539, -1.432], ["La", 0.3539, 0.0, -1.432], ["La", 0.6461, 0.6461, -1.432], ["La", 0.0, 0.6461, 1.432], ["La", 0.3539, 0.3539, 1.432], ["La", 0.6461, 0.0, 1.432], ["Co", 0.3333, 0.6667, 0.0], ["Co", 0.6667, 0.3333, 0.0], ["Pd", 0.0, 0.0, 0.0]], "relaxed_in": "r²SCAN+rVV10"}, "bulk_crystal": {"cell": {"a": 7.038, "c": 6.685}, "sites": [["La", "6k", 0.3535, 0, 0.2289], ["Co", "2c", "1/3", "2/3", 0], ["Pd", "1a", 0, 0, 0]], "relaxed_in": "r²SCAN+rVV10", "starting_structure": "a calculated one from the Alexandria database"}}, "values": {"exfoliation_energy_meV_per_Å2": 55.4, "exfoliation_energy_meV_per_atom": 264, "exfoliation_energy_from_a_better_stacking_meV_per_Å2": 61.6, "layer_band_gap_eV": 0.0, "layer_states_at_fermi_level_per_eV_per_atom": 0.74, "layer_work_function_eV": 2.74, "layer_magnetic_order": "none", "layer_thickness_between_outermost_nuclei_Å": 2.86, "layer_strain_when_freed_percent": 2.5, "layer_spacing_in_the_crystal_Å": 6.69, "shortest_contact_between_layers_Å": 4.17}, "ground_state": {"method": "r²SCAN+rVV10", "program": "dft", "energy_above_hull_meV_per_atom": 132, "magnetic_order": "none"}, "notes_on_the_results": {"notes": ["Those differ slightly, which adds to the error of any difference between the runs, and can by itself fail a check.", "By an estimate from runs of rigid layers, the crystal would gain 6.2 meV/Å² by sliding its layers to another stacking.", "The shortest contact between the crystal's layers is La–La, which may be partly a chemical bond, unlike those in the van der Waals crystals of our tests."]}, "run_times": {"this_property": ["r²SCAN+rVV10 single point, 6 runs (9 atoms, 640 k-points): 8 to 42 s each on 16 vCPUs, summing to 2.1 min.", "r²SCAN+rVV10 single point, 2 runs (9 atoms, 64 k-points, cell with vacuum): 60 to 75 s each on 4 vCPUs (Intel Xeon).", "r²SCAN+rVV10 single point, 2 runs (9 atoms, 64 k-points, spin-polarised, cell with vacuum): 46 to 51 s each on 16 vCPUs (AMD EPYC).", "r²SCAN+rVV10 relaxation in a fixed cell, 4 runs (9 atoms, 64 k-points, cell with vacuum): from 33 s (3 steps) to 2.1 min (spin-polarised, 5 steps) on 16 vCPUs, summing to 4.0 min.", "r²SCAN+rVV10 single point with band energies (9 atoms, 64 k-points, bands at 53 k-points, cell with vacuum): 17 s on 16 vCPUs (AMD EPYC).", "Together these used 2.3 vCPU-hours."]}}